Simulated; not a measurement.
{"material": "ZrO2 with Ga on 6.25% of the cation sites and compensating vacancies on 1.56% of the O sites, as a (001) film at -3% biaxial strain", "series": ["Fluorite oxides with 2 Ga on cation sites and 1 anion vacancy, in a cell of 32 formula units, as a (001) film at -3% strain: the host changes", "ZrO2 with 2 X on cation sites and 1 anion vacancy, in a cell of 32 formula units, as a (001) film at -3% strain: the element X changes", "ZrO2 with 2 Ga on cation sites and 1 anion vacancy, in a cell of 32 formula units, as a (001) film: the strain changes"], "method": "Plane-wave PAW DFT in our DFT code, with static nuclei, in a neutral periodic cell of 32 formula units, Zr30Ga2O63. Structures were searched with the learned potential PET-MAD, which also proposed the steps, and relaxed on r²SCAN+rVV10's forces at the k-point (¼, ¼, ¼). Values in r²SCAN, PBEsol and LDA are each relaxed again in that functional, on its own lattice, and HSE06's are single points on the r²SCAN+rVV10 structures. Energies, gaps and charges are taken on four k-points that include Γ, after a search for lower electronic states, which also tries spin in the main method, and in the others if the gap is narrow. A gap is between the last filled and the first empty level there, a defect's included. The smooth cutoff is centred at 570 eV, or 510 eV in HSE06. The film is a bulk cell with no surfaces, whose plane is held at this strain from the same composition's stress-free polar phase (positive is tensile). It can stretch and shear out of that plane. The polar phase's long axis is a, its polar and spacer layers alternate along b, and its polar axis is c. Space groups are those of the pure oxides. Each phase was tested for a plateau by relaxing its atoms further, towards 0.001 eV/Å, and then its cell if they moved, and any fall of over 0.5 meV per formula unit was kept. The cations are in one fixed quasi-random arrangement. Coordinations are Hoppe's effective ones, with their weighted bond lengths. PET-MAD tried each compensating vacancy or guest anion on each site in turn, separately in each stress-free phase. The search for the tetragonal phase leans against forms in which Hf and Zr lose their eighth bond, and of two searches for a sevenfold phase, one that keeps it whole is preferred to one that half collapses. Each rival phase is clamped to the same plane, in the lowest of the orientations that fit it best. The polar phase has the film's named orientation, and is listed again in its own lowest one, which is the fair match for its rivals. Lattices are in the first one's axes. The orientations that are tried follow the pure phase's shape and symmetry, so with dopants or vacancies an untried one can lie lower. The other methods keep the main one's orientations, which needn't be their lowest, as the functionals differ in how far they favour a denser one. A phase that wasn't found may last in an orientation that fits less well. Two cells' levels are lined up by the mean electrostatic potential at their O atoms. There is no vibrational, surface or interface energy.", "known_errors": ["The checks against measurements give mean differences, for r²SCAN+rVV10 unless another method is named. Our marks were set beforehand. A value's is in brackets, and changes between compositions or stresses have to be within 50% of their size, with 80% going the right way.", "The polar phase's lattice constants, against measured ones of HfO2 with Ce, Y or Zr and of ZrO2: 0.6% off on 16 values (mark 1%). This met our marks.", "The HSE06 gap, against a film of Hf0.5Zr0.5O2: 6% too high on 1 value (mark 10%). This met our marks.", "The tetragonal phase's energy over the monoclinic's at 0 K, against the heats of that change in hot HfO2 and ZrO2: 28% too high on 2 values (mark 30%); the change is 98% off. This missed our marks.", "Whether the dopants with which one lab found a high remanent polarisation (Y, La, Sr, Ba, Nd, Sm and Er) favour polar over monoclinic HfO2, at 6.25%, more than those with a low one (Al, Ga, In, Mg, Co and Ni): 42 of 42 pairs go the right way. This met our marks. The order within either group wasn't tested.", "Which way HfO2's phases move with more Y, Sr, Ba, Mg or Ce, against experiment: 5 of 6 go the right way. This met our marks. The wrong one is Mg's.", "Other dopants weren't checked, nor the effects of vacancies or strain.", "VASP's r²SCAN+rVV10 differs by 6% on 23 energies (of 36 meV per formula unit on average).", "In undoped crystals, on 33 energies (of 47 meV per formula unit on average), the differences from the RPA are 6% for r²SCAN+rVV10, 33% for r²SCAN, 13% for PBEsol, 35% for LDA and 50% for HSE06.", "A doped cell's stress-free phases are searched twice, the second time harder. So a lower form may remain.", "Another quasi-random arrangement of the dopants changed 84 energies between phases by 24% on average, and 28 meV per formula unit at most."], "energy_over_the_polar_phase_meV_per_formula_unit": {"monoclinic (P2₁/c)": {"r²SCAN+rVV10": -25.0, "r²SCAN": -40.4, "PBEsol": -39.3, "LDA": -23.1, "HSE06": -48.9, "methods_agree_on_the_sign": "yes"}, "antipolar orthorhombic (Pbca)": {"r²SCAN+rVV10": -64.4, "r²SCAN": -56.4, "PBEsol": -61.6, "LDA": -67.2, "HSE06": -53.2, "methods_agree_on_the_sign": "yes"}, "tetragonal (P4₂/nmc)": {"r²SCAN+rVV10": -40.7, "r²SCAN": -35.5, "PBEsol": -38.6, "LDA": -56.4, "HSE06": -36.4, "methods_agree_on_the_sign": "yes"}, "best-oriented polar": {"r²SCAN+rVV10": -56.5, "r²SCAN": -53.9, "PBEsol": -54.5, "LDA": -57.5, "HSE06": -54.4, "methods_agree_on_the_sign": "yes"}}, "lowest_of_these": {"r²SCAN+rVV10": "antipolar", "r²SCAN": "antipolar", "PBEsol": "antipolar", "LDA": "antipolar", "HSE06": "best-oriented polar or antipolar (within 2 meV)"}, "changes": {"from": "ZrO2 with Ga on 6.25% of the cation sites and compensating vacancies on 1.56% of the O sites, as a (001) film at 0% biaxial strain", "the monoclinic (P2₁/c) phase's energy over that of the polar phase in the film's named orientation, in meV per formula unit": {"r²SCAN+rVV10": -5.0, "r²SCAN": -7.7, "PBEsol": -1.9, "LDA": 1.8, "HSE06": -4.8, "methods_agree_on_the_sign": "too close to tell"}, "the antipolar orthorhombic (Pbca) phase's energy over that of the polar phase in the film's named orientation, in meV per formula unit": {"r²SCAN+rVV10": -69.6, "r²SCAN": -67.0, "PBEsol": -66.8, "LDA": -70.2, "HSE06": -66.5, "methods_agree_on_the_sign": "yes"}, "the tetragonal (P4₂/nmc) phase's energy over that of the polar phase in the film's named orientation, in meV per formula unit": {"r²SCAN+rVV10": -40.2, "r²SCAN": -37.9, "PBEsol": -40.1, "LDA": -46.5, "HSE06": -40.8, "methods_agree_on_the_sign": "yes"}, "the best-oriented polar phase's energy over that of the polar phase in the film's named orientation, in meV per formula unit": {"r²SCAN+rVV10": -56.5, "r²SCAN": -53.9, "PBEsol": -54.5, "LDA": -57.5, "HSE06": -54.4, "methods_agree_on_the_sign": "yes"}, "the polar phase's gap, in eV": {"r²SCAN+rVV10": 0.12, "r²SCAN": 0.11, "PBEsol": 0.09, "LDA": 0.05, "HSE06": 0.13, "methods_agree_on_the_sign": "yes"}, "the polar phase's last filled and first empty levels, in eV": {"HSE06": [0.1, 0.23]}}, "phases": {"polar orthorhombic (Pca2₁)": {"search": "PET-MAD relaxed 17 starts, of which 17 kept this phase, and r²SCAN+rVV10 refined 1.", "r²SCAN+rVV10": {"a_b_c_A": [5.103, 4.899, 5.178], "angles_deg": [90.4, 90.4, 90.0], "volume_per_cation_site_A3": 32.36, "by_element": {"Ga": {"coordination": 5.3, "bond_A": 1.962, "bader_charge_e": 2.03}, "Zr": {"coordination": 6.7, "bond_A": 2.12, "bader_charge_e": 2.68}, "O": {"coordination": 3.4, "bond_A": 2.108, "bader_charge_e": -1.34}}, "mean_anion_shifts_from_fluorite_A": {"tetragonal_along_a": 0.323, "polar_along_c": 0.26, "antipolar_along_c": 0.26}, "mean_stress_in_the_plane_GPa": -14.2, "rms_shift_from_the_pure_phase_A": 0.15}, "r²SCAN": {"a_b_c_A": [5.122, 4.91, 5.188], "angles_deg": [90.4, 90.4, 90.0]}, "PBEsol": {"a_b_c_A": [5.09, 4.89, 5.17], "angles_deg": [90.4, 90.4, 90.0]}, "LDA": {"a_b_c_A": [5.041, 4.857, 5.135], "angles_deg": [90.5, 90.5, 90.0]}, "gap_eV": {"r²SCAN+rVV10": 4.14, "r²SCAN": 4.15, "PBEsol": 3.66, "LDA": 3.65, "HSE06": 5.27}, "lowest_sites_found": [{"what": "anion vacancy", "bonded_sites": ["Ga", "Zr", "Zr"], "nearest_dopant_A": 2.1}]}, "monoclinic (P2₁/c)": {"search": "PET-MAD relaxed 20 starts, of which 20 kept this phase, and r²SCAN+rVV10 refined 4.", "r²SCAN+rVV10": {"a_b_c_A": [5.103, 4.899, 5.417], "angles_deg": [97.3, 90.2, 90.0], "volume_per_cation_site_A3": 33.58, "by_element": {"Ga": {"coordination": 5.2, "bond_A": 1.972, "bader_charge_e": 2.0}, "Zr": {"coordination": 6.5, "bond_A": 2.11, "bader_charge_e": 2.67}, "O": {"coordination": 3.3, "bond_A": 2.102, "bader_charge_e": -1.33}}, "mean_stress_in_the_plane_GPa": -12.4}, "r²SCAN": {"a_b_c_A": [5.122, 4.91, 5.447], "angles_deg": [97.4, 90.2, 90.0]}, "PBEsol": {"a_b_c_A": [5.09, 4.89, 5.418], "angles_deg": [97.6, 90.2, 90.0]}, "LDA": {"a_b_c_A": [5.041, 4.857, 5.369], "angles_deg": [97.6, 90.2, 90.0]}, "gap_eV": {"r²SCAN+rVV10": 4.03, "r²SCAN": 4.08, "PBEsol": 3.48, "LDA": 3.47, "HSE06": 5.14}, "last_filled_and_first_empty_levels'_shifts_from_the_polar_phase_eV": {"HSE06": [-0.09, -0.22]}, "lowest_sites_found": [{"what": "anion vacancy", "bonded_sites": ["Ga", "Zr", "Zr"], "nearest_dopant_A": 2.0}]}, "antipolar orthorhombic (Pbca)": {"search": "PET-MAD relaxed 17 starts, of which 17 kept this phase, and r²SCAN+rVV10 refined 1.", "r²SCAN+rVV10": {"a_b_c_A": [5.103, 4.899, 5.285], "angles_deg": [90.5, 89.9, 90.0], "volume_per_cation_site_A3": 33.03, "by_element": {"Ga": {"coordination": 5.2, "bond_A": 1.997, "bader_charge_e": 2.0}, "Zr": {"coordination": 6.7, "bond_A": 2.138, "bader_charge_e": 2.68}, "O": {"coordination": 3.4, "bond_A": 2.127, "bader_charge_e": -1.34}}, "mean_stress_in_the_plane_GPa": -3.5}, "r²SCAN": {"a_b_c_A": [5.122, 4.91, 5.294], "angles_deg": [90.5, 89.9, 90.0]}, "PBEsol": {"a_b_c_A": [5.09, 4.89, 5.275], "angles_deg": [90.6, 89.8, 90.0]}, "LDA": {"a_b_c_A": [5.041, 4.857, 5.239], "angles_deg": [90.6, 89.8, 90.0]}, "gap_eV": {"r²SCAN+rVV10": 3.98, "r²SCAN": 4.05, "PBEsol": 3.5, "LDA": 3.48, "HSE06": 5.12}, "last_filled_and_first_empty_levels'_shifts_from_the_polar_phase_eV": {"HSE06": [-0.09, -0.24]}, "lowest_sites_found": [{"what": "anion vacancy", "bonded_sites": ["Ga", "Zr", "Zr"], "nearest_dopant_A": 2.1}]}, "tetragonal (P4₂/nmc)": {"search": "PET-MAD relaxed 17 starts, of which 17 kept this phase, and r²SCAN+rVV10 refined 1.", "r²SCAN+rVV10": {"a_b_c_A": [5.103, 4.899, 5.243], "angles_deg": [89.3, 89.7, 90.0], "volume_per_cation_site_A3": 32.76, "by_element": {"Ga": {"coordination": 4.0, "bond_A": 1.875, "bader_charge_e": 2.0}, "Zr": {"coordination": 6.5, "bond_A": 2.131, "bader_charge_e": 2.69}, "O": {"coordination": 3.1, "bond_A": 2.113, "bader_charge_e": -1.34}}, "mean_stress_in_the_plane_GPa": -7.8, "rms_shift_from_the_pure_phase_A": 0.14, "share_of_Hf_and_Zr_with_eight_bonds_of_those_that_vacancies_allow": 0.99}, "r²SCAN": {"a_b_c_A": [5.122, 4.91, 5.268], "angles_deg": [89.1, 89.5, 90.0]}, "PBEsol": {"a_b_c_A": [5.09, 4.89, 5.222], "angles_deg": [89.3, 89.7, 90.0]}, "LDA": {"a_b_c_A": [5.041, 4.857, 5.155], "angles_deg": [89.5, 89.8, 90.0]}, "gap_eV": {"r²SCAN+rVV10": 4.28, "r²SCAN": 4.29, "PBEsol": 3.84, "LDA": 3.89, "HSE06": 5.4}, "last_filled_and_first_empty_levels'_shifts_from_the_polar_phase_eV": {"HSE06": [-0.17, -0.04]}, "lowest_sites_found": [{"what": "anion vacancy", "bonded_sites": ["Ga", "Zr", "Zr", "Zr"], "nearest_dopant_A": 2.4}]}, "best-oriented polar": {"search": "PET-MAD relaxed 18 starts, of which 18 kept this phase, and r²SCAN+rVV10 refined 1.", "r²SCAN+rVV10": {"a_b_c_A": [5.103, 4.899, 5.32], "angles_deg": [90.0, 90.2, 90.0], "volume_per_cation_site_A3": 33.25, "by_element": {"Ga": {"coordination": 5.1, "bond_A": 1.962, "bader_charge_e": 2.01}, "Zr": {"coordination": 6.6, "bond_A": 2.131, "bader_charge_e": 2.68}, "O": {"coordination": 3.3, "bond_A": 2.12, "bader_charge_e": -1.34}}, "mean_stress_in_the_plane_GPa": -4.8}, "r²SCAN": {"a_b_c_A": [5.122, 4.91, 5.336], "angles_deg": [90.0, 90.2, 90.0]}, "PBEsol": {"a_b_c_A": [5.09, 4.89, 5.308], "angles_deg": [90.0, 90.2, 90.0]}, "LDA": {"a_b_c_A": [5.041, 4.857, 5.263], "angles_deg": [90.0, 90.3, 90.0]}, "gap_eV": {"r²SCAN+rVV10": 4.02, "r²SCAN": 4.05, "PBEsol": 3.58, "LDA": 3.57, "HSE06": 5.14}, "last_filled_and_first_empty_levels'_shifts_from_the_polar_phase_eV": {"HSE06": [-0.16, -0.29]}}, "non-polar orthorhombic (Pbcn)": {"not_found": "It wasn't found without stress, so it wasn't tried as a film."}}, "r²SCAN+rVV10_structure_of_the_polar_phase": {"cell_A": [[10.206, 0.0, 0.0], [0.0, 9.798, 0.0], [-0.076, -0.073, 10.356]], "fractional_positions": {"Ga": "0.0001 0.0085 0.0058; 0.2219 0.4936 0.2673", "Zr": "0.0160 0.0080 0.5024; 0.9850 0.2386 0.2498; 0.9872 0.2352 0.7591; 0.0210 0.5097 0.0049; 0.0132 0.5065 0.5022; 0.9977 0.7451 0.2488; 0.9831 0.7439 0.7495; 0.2329 0.0112 0.2449; 0.2460 0.0079 0.7462; 0.2594 0.2454 0.0082; 0.2664 0.2396 0.5007; 0.2327 0.5119 0.7476; 0.2668 0.7340 0.0163; 0.2637 0.7329 0.4879; 0.5095 0.0130 0.9959; 0.5157 0.0080 0.4963; 0.4825 0.2484 0.2495; 0.4839 0.2469 0.7510; 0.5209 0.5126 0.9956; 0.5150 0.5099 0.4940; 0.4897 0.7387 0.2475; 0.4788 0.7403 0.7428; 0.7329 0.0115 0.2453; 0.7328 0.0099 0.7492; 0.7648 0.2409 0.9990; 0.7666 0.2394 0.5006; 0.7405 0.5100 0.2486; 0.7350 0.5119 0.7476; 0.7722 0.7468 0.9995; 0.7661 0.7399 0.4961", "O": "0.1289 0.1470 0.1322; 0.1187 0.1423 0.3798; 0.1358 0.1468 0.6323; 0.1148 0.1013 0.8890; 0.0652 0.4079 0.1844; 0.1853 0.4094 0.4369; 0.0624 0.4110 0.6858; 0.1824 0.4077 0.9210; 0.1473 0.6285 0.1378; 0.1153 0.6362 0.3765; 0.1302 0.6478 0.6256; 0.1216 0.6606 0.8834; 0.0901 0.8898 0.1265; 0.1721 0.8967 0.4039; 0.0732 0.9095 0.6800; 0.3797 0.1089 0.1248; 0.3678 0.0995 0.3742; 0.3835 0.1039 0.6259; 0.3607 0.1198 0.8746; 0.3141 0.3503 0.1851; 0.4376 0.3328 0.4352; 0.3157 0.3418 0.6801; 0.4347 0.3424 0.9354; 0.3972 0.6188 0.1117; 0.3642 0.5945 0.3599; 0.3790 0.6019 0.6181; 0.3699 0.6083 0.8717; 0.3274 0.8462 0.1779; 0.4329 0.8333 0.4272; 0.3156 0.8406 0.6608; 0.3807 0.8697 0.9062; 0.6282 0.1488 0.1224; 0.6188 0.1470 0.3729; 0.6313 0.1472 0.6245; 0.6126 0.1463 0.8752; 0.5674 0.4163 0.1814; 0.6874 0.4125 0.4327; 0.5652 0.4161 0.6806; 0.6902 0.4140 0.9274; 0.6442 0.6472 0.1241; 0.6203 0.6443 0.3728; 0.6286 0.6499 0.6216; 0.6183 0.6536 0.8726; 0.5703 0.9079 0.1679; 0.6810 0.9088 0.4234; 0.5630 0.9119 0.6784; 0.6702 0.9072 0.9260; 0.8835 0.0976 0.1201; 0.8686 0.0992 0.3751; 0.8841 0.1027 0.6262; 0.8591 0.1096 0.8730; 0.8148 0.3342 0.1818; 0.9353 0.3347 0.4321; 0.8180 0.3367 0.6856; 0.9421 0.3340 0.9393; 0.8917 0.6087 0.1264; 0.8712 0.6042 0.3742; 0.8790 0.6036 0.6251; 0.8722 0.6063 0.8771; 0.8277 0.8431 0.1814; 0.9346 0.8386 0.4290; 0.8166 0.8413 0.6745; 0.9323 0.8550 0.9207"}}, "run_times": ["one phase's search with PET-MAD, and its r²SCAN+rVV10 relaxations in our DFT code, 5 runs (95 atoms): 489 to 1,131 s each on 4 vCPUs (AMD EPYC).", "one phase's search with PET-MAD, and its r²SCAN+rVV10 relaxations in our DFT code, 5 runs (95 atoms): 830 to 1,682 s each on 8 vCPUs (AMD EPYC).", "tighter r²SCAN+rVV10 relaxations of the phases in our DFT code, 6 runs (95 atoms): 51 to 74 s each on 8 vCPUs (AMD EPYC, AMD EPYC 9755).", "one phase's r²SCAN+rVV10 relaxations in our DFT code as a clamped film, with starts and steps from PET-MAD, 5 runs (95 atoms): 150 to 1,217 s each on 8 vCPUs (AMD EPYC 9755, Intel Xeon).", "r²SCAN+rVV10 single points in our DFT code, with a search for lower electronic states and Bader charges (95 atoms): 1,543 s on 8 vCPUs (AMD EPYC 9755).", "the phases, bands and saddle relaxed again in r²SCAN, in our DFT code, with steps from PET-MAD (95 atoms): 1,596 s on 8 vCPUs (AMD EPYC 9755).", "tighter r²SCAN relaxations of the phases in our DFT code (95 atoms): 261 s on 8 vCPUs (AMD EPYC 9755).", "r²SCAN single points in our DFT code, with a search for lower electronic states (95 atoms): 782 s on 8 vCPUs (AMD EPYC 9755).", "the phases, bands and saddle relaxed again in PBEsol, in our DFT code, with steps from PET-MAD (95 atoms): 1,118 s on 8 vCPUs (AMD EPYC 9755).", "tighter PBEsol relaxations of the phases in our DFT code (95 atoms): 210 s on 8 vCPUs (AMD EPYC 9755).", "PBEsol single points in our DFT code, with a search for lower electronic states (95 atoms): 222 s on 8 vCPUs (AMD EPYC 9755).", "the phases, bands and saddle relaxed again in LDA, in our DFT code, with steps from PET-MAD (95 atoms): 1,360 s on 8 vCPUs (AMD EPYC 9755).", "tighter LDA relaxations of the phases in our DFT code (95 atoms): 162 s on 8 vCPUs (AMD EPYC 9755).", "LDA single points in our DFT code, with a search for lower electronic states (95 atoms): 156 s on 8 vCPUs (AMD EPYC 9755).", "HSE06 single points in our DFT code, with a search for lower electronic states (95 atoms): 56 s on one H100."]}